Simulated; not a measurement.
{"formula": "CsRbNiCl4", "space_group": "P2_1/m", "property": "band gap", "method": {"name": "HSE06, without phonons or spin–orbit coupling", "program": "dft", "known_error": "In our tests on 44 magnetic insulators of 3d metals, HSE06 missed the measured gap, mostly an edge of absorption, by 0.7 eV on average, and was usually too wide."}, "notes": ["Whether the gap is direct is judged in the zone of the magnetic cell, which is twice as large as the crystal's primitive cell and folds its bands.", "Excitations within a partly filled d shell can absorb light far below this gap.", "The remaining notes are on the crystal's structure and ground state.", "r²SCAN+U+rVV10 can choose the wrong magnetic order, or give one to a crystal that really has none."], "values": {"band_gap_eV": 3.91, "gap_type": "direct", "least_direct_gap_eV": 3.91, "sizes_of_the_largest_moments_within_atomic_spheres_μB": {"Ni": 1.67}}, "structure": {"cell": {"a": 6.478, "b": 7.076, "c": 9.545, "beta": 104.98}, "sites": [["Cs", "2e", 0.2343, 0.25, 0.4078], ["Rb", "2e", 0.6629, 0.25, 0.9657], ["Ni", "2e", 0.1018, 0.25, 0.7885], ["Cl", "2e", 0.1871, 0.25, 0.0357], ["Cl", "2e", 0.7695, 0.25, 0.6411], ["Cl", "4f", 0.2781, -0.002, 0.7338]], "relaxed_in": "r²SCAN+U+rVV10 (U = 2.4 eV on Ni)", "starting_structure": "a calculated one from the Alexandria database"}, "ground_state": {"method": "r²SCAN+U+rVV10", "program": "dft", "energy_above_hull_meV_per_atom": 67, "band_gap_eV": 2.93, "magnetic_order": "antiferromagnetic"}, "run_times": {"this_property": ["HSE06 single point with band energies (28 atoms, 8 k-points, bands at 4 k-points, spin-polarised): 73 s on 32 vCPUs (Intel Xeon)."]}}